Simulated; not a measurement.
{"formula": "Zn9Mn3(PO4)8", "space_group": "P-1", "property": "electric field gradients and quadrupole couplings", "method": {"name": "r²SCAN+U (U = 1.7 eV on Mn)", "program": "dft", "known_error": "In our tests on 74 crystals, none a known magnet or with a U, 83 quadrupole couplings lay typically 10% from the measured ones, but small ones can be far off, and in four salts with nearly degenerate d orbitals Fe's Mössbauer splittings were mostly 1.6 to 3 times too large."}, "notes": ["The gradients are for atoms at rest. Vzz is the tensor's principal value of largest size. A coupling is the size of eQVzz/h, for the isotope's tabulated quadrupole moment Q (Stone, IAEA, INDC(NDS)-0833, 2021). A site's number counts its element's sites in the structure's order.", "The gradients are those of the magnetic state, whose order, uneven filling of the orbitals or slight distortion can give a site a gradient or an asymmetry that the structure's symmetry forbids. Where it makes a site's atoms differ, the largest is given. An NQR line leaves out the hyperfine field of that order, which would split it.", "The remaining notes are on the crystal's structure and ground state.", "In our tests on oxides of divalent Mn or Ni, the gap in r²SCAN with a U was mostly too narrow, by up to 1.8 eV.", "r²SCAN+U can choose the wrong magnetic order, or give one to a crystal that really has none."], "caution": "Some of these results are doubtful; see the notes after them.", "values": {"sites": {"Zn1": {"Vzz_1e21_V_per_m2": -6.55, "asymmetry": 0.3, "isotope": "67Zn", "quadrupole_coupling_size_MHz": 19.3, "highest_NQR_line_MHz": 5.7}, "Zn2": {"Vzz_1e21_V_per_m2": 5.46, "asymmetry": 0.61, "isotope": "67Zn", "quadrupole_coupling_size_MHz": 16.1, "highest_NQR_line_MHz": 4.55}, "Zn3": {"Vzz_1e21_V_per_m2": 5.13, "asymmetry": 0.44, "isotope": "67Zn", "quadrupole_coupling_size_MHz": 15.1, "highest_NQR_line_MHz": 4.39}, "Zn4": {"Vzz_1e21_V_per_m2": 5.04, "asymmetry": 0.49, "isotope": "67Zn", "quadrupole_coupling_size_MHz": 14.9, "highest_NQR_line_MHz": 4.28}, "Zn5": {"Vzz_1e21_V_per_m2": 5.14, "asymmetry": 0.47, "isotope": "67Zn", "quadrupole_coupling_size_MHz": 15.2, "highest_NQR_line_MHz": 4.37}, "Mn1": {"Vzz_1e21_V_per_m2": -5.59, "asymmetry": 0.28, "Vzz_axis": "towards a neighbouring O", "isotope": "55Mn", "quadrupole_coupling_size_MHz": 44.6, "highest_NQR_line_MHz": 13.2}, "Mn2": {"Vzz_1e21_V_per_m2": -4.56, "asymmetry": 0.45, "Vzz_axis": "towards a neighbouring O", "isotope": "55Mn", "quadrupole_coupling_size_MHz": 36.4, "highest_NQR_line_MHz": 10.5}, "Mn3": {"Vzz_1e21_V_per_m2": -5.34, "asymmetry": 0.31, "Vzz_axis": "towards a neighbouring O", "isotope": "55Mn", "quadrupole_coupling_size_MHz": 42.6, "highest_NQR_line_MHz": 12.5}, "P1": {"Vzz_1e21_V_per_m2": -1.13, "asymmetry": 0.71}, "P2": {"Vzz_1e21_V_per_m2": -1.32, "asymmetry": 0.54}, "P3": {"Vzz_1e21_V_per_m2": -1.32, "asymmetry": 0.55}, "P4": {"Vzz_1e21_V_per_m2": -1.17, "asymmetry": 0.52}, "O1": {"Vzz_1e21_V_per_m2": 9.2, "asymmetry": 0.86, "isotope": "17O", "quadrupole_coupling_size_MHz": 5.69, "highest_NQR_line_MHz": 1.54}, "O2": {"Vzz_1e21_V_per_m2": 9.24, "asymmetry": 0.87, "isotope": "17O", "quadrupole_coupling_size_MHz": 5.72, "highest_NQR_line_MHz": 1.55}, "O3": {"Vzz_1e21_V_per_m2": 8.52, "asymmetry": 0.78, "isotope": "17O", "quadrupole_coupling_size_MHz": 5.27, "highest_NQR_line_MHz": 1.45}, "O4": {"Vzz_1e21_V_per_m2": 8.59, "asymmetry": 0.72, "isotope": "17O", "quadrupole_coupling_size_MHz": 5.32, "highest_NQR_line_MHz": 1.47}, "O5": {"Vzz_1e21_V_per_m2": 8.82, "asymmetry": 0.14, "isotope": "17O", "quadrupole_coupling_size_MHz": 5.46, "highest_NQR_line_MHz": 1.63}, "O6": {"Vzz_1e21_V_per_m2": 8.84, "asymmetry": 0.05, "isotope": "17O", "quadrupole_coupling_size_MHz": 5.47, "highest_NQR_line_MHz": 1.64}, "O7": {"Vzz_1e21_V_per_m2": 9.63, "asymmetry": 0.7, "isotope": "17O", "quadrupole_coupling_size_MHz": 5.96, "highest_NQR_line_MHz": 1.66}, "O8": {"Vzz_1e21_V_per_m2": 9.55, "asymmetry": 0.79, "isotope": "17O", "quadrupole_coupling_size_MHz": 5.91, "highest_NQR_line_MHz": 1.62}, "O9": {"Vzz_1e21_V_per_m2": 9.6, "asymmetry": 0.72, "isotope": "17O", "quadrupole_coupling_size_MHz": 5.95, "highest_NQR_line_MHz": 1.65}, "O10": {"Vzz_1e21_V_per_m2": 9.56, "asymmetry": 0.7, "isotope": "17O", "quadrupole_coupling_size_MHz": 5.92, "highest_NQR_line_MHz": 1.64}, "O11": {"Vzz_1e21_V_per_m2": 9.89, "asymmetry": 0.09, "isotope": "17O", "quadrupole_coupling_size_MHz": 6.12, "highest_NQR_line_MHz": 1.83}, "O12": {"Vzz_1e21_V_per_m2": 8.81, "asymmetry": 0.07, "isotope": "17O", "quadrupole_coupling_size_MHz": 5.46, "highest_NQR_line_MHz": 1.63}, "O13": {"Vzz_1e21_V_per_m2": 8.51, "asymmetry": 0.74, "isotope": "17O", "quadrupole_coupling_size_MHz": 5.27, "highest_NQR_line_MHz": 1.46}, "O14": {"Vzz_1e21_V_per_m2": 8.57, "asymmetry": 0.74, "isotope": "17O", "quadrupole_coupling_size_MHz": 5.3, "highest_NQR_line_MHz": 1.46}, "O15": {"Vzz_1e21_V_per_m2": 9.25, "asymmetry": 0.84, "isotope": "17O", "quadrupole_coupling_size_MHz": 5.72, "highest_NQR_line_MHz": 1.55}, "O16": {"Vzz_1e21_V_per_m2": 9.19, "asymmetry": 0.86, "isotope": "17O", "quadrupole_coupling_size_MHz": 5.69, "highest_NQR_line_MHz": 1.54}}}, "structure": {"cell": {"a": 5.054, "b": 11.42, "c": 11.435, "alpha": 97.07, "beta": 93.26, "gamma": 93.27}, "sites": [["Zn", "1a", 0, 0, 0], ["Zn", "2i", 0.0665, 0.2423, 0.8814], ["Zn", "2i", 0.0778, 0.7428, 0.3749], ["Zn", "2i", 0.4163, 0.1216, 0.2581], ["Zn", "2i", 0.422, 0.6237, 0.7565], ["Mn", "1e", 0.5, 0.5, 0], ["Mn", "1f", 0.5, 0, 0.5], ["Mn", "1g", 0, 0.5, 0.5], ["P", "2i", 0.0368, 0.0025, 0.7002], ["P", "2i", 0.0347, 0.5011, 0.1954], ["P", "2i", 0.4655, 0.3032, 0.4993], ["P", "2i", 0.4749, 0.8076, 0.9961], ["O", "2i", 0.0436, 0.1393, 0.7246], ["O", "2i", 0.0435, 0.6381, 0.219], ["O", "2i", 0.0632, 0.0519, 0.1909], ["O", "2i", 0.0685, 0.5518, 0.6955], ["O", "2i", 0.1621, 0.0431, 0.4029], ["O", "2i", 0.1602, 0.5452, 0.9085], ["O", "2i", 0.1828, 0.3286, 0.5338], ["O", "2i", 0.1958, 0.8364, 0.0338], ["O", "2i", 0.3179, 0.4667, 0.1704], ["O", "2i", 0.3184, 0.9688, 0.6719], ["O", "2i", 0.3237, 0.0894, 0.9619], ["O", "2i", 0.3389, 0.5928, 0.4553], ["O", "2i", 0.431, 0.8057, 0.4472], ["O", "2i", 0.4247, 0.3015, 0.9495], ["O", "2i", 0.4566, 0.2784, 0.3626], ["O", "2i", 0.4582, 0.78, 0.8597]], "relaxed_in": "r²SCAN+U (U = 1.7 eV on Mn)", "starting_structure": "a calculated one from the Materials Project"}, "ground_state": {"method": "r²SCAN+U", "program": "dft", "energy_above_hull_meV_per_atom": 1, "magnetic_order": "ferrimagnetic", "kind_of_order_is_decided_in_this_method": false}, "notes_on_the_results": {"notes": ["By Löwdin's projections, Mn1's d orbitals hold 5.19 electrons, and dxy + dx²−y² − (dxz + dyz)/2 − dz² is −0.02, with z along the axis of Vzz; Mn2's d orbitals hold 5.19 electrons, and dxy + dx²−y² − (dxz + dyz)/2 − dz² is −0.02, with z along the axis of Vzz; Mn3's d orbitals hold 5.19 electrons, and dxy + dx²−y² − (dxz + dyz)/2 − dz² is −0.02, with z along the axis of Vzz. These counts move charge from anions to cations, so they compare only between sites with like neighbours, and to about 0.03 electron. A positive imbalance makes Vzz more positive, but uneven p orbitals, which aren't counted, often outweigh it.", "Where the asymmetry is near 1, Vzz's sign and axis say little.", "The remaining notes are on the crystal's structure and ground state.", "The magnetic order is undecided, since the lowest states are too close to rank with confidence."]}, "run_times": {"this_property": ["r²SCAN+U single point with electric field gradients (52 atoms, 72 k-points, spin-polarised): 2.4 min on 16 vCPUs (AMD EPYC).", "r²SCAN+U single point (52 atoms, 72 k-points, spin-polarised): 3.6 min on 16 vCPUs (AMD EPYC).", "Together these used 97 vCPU-minutes."]}}